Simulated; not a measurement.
{"formula": "Cs5PdAs2", "space_group": "P6_3/mmc", "property": "magnetic ground state among collinear orders", "method": {"name": "r²SCAN+rVV10", "program": "dft", "known_error": "On metals with no moment on V to Ni or in an f shell in our tests, it told rightly whether a magnet has a net moment or is an antiferromagnet in 4 of 7, gave moments to 7 of 18 that have no magnetic order, and made weak magnets' moments several times too large. Its competing phases and elements may have used any of our builds. Put on one zero, their energies agreed within 0.13 meV per atom in nine of ten, but about one magnetic run in fifty ended in another state."}, "notes": ["The moments are spins alone, and a site's is that within a sphere whose radius is about 0.4 of its atom's shortest bond.", "r²SCAN+rVV10 can give a metal moments that are too large, or that the real one lacks, and can choose the wrong order."], "caution": "Some of these results are doubtful; see the notes after them.", "structure": {"cell": {"a": 6.121, "c": 20.097}, "sites": [["Cs", "2c", "1/3", "2/3", 0.25], ["Cs", "4e", 0, 0, 0.1536], ["Cs", "4f", "1/3", "2/3", 0.0507], ["Pd", "2d", "1/3", "2/3", 0.75], ["As", "4f", "1/3", "2/3", 0.6286]], "relaxed_in": "r²SCAN+rVV10", "starting_structure": "a calculated one, made by putting other elements into a structure from the Materials Project or the Crystallography Open Database and relaxing it with the learned potential PET-OMat"}, "values": {"magnetic_order": "ferromagnetic", "kind_of_order_is_decided_in_this_method": false, "net_moment_μB_per_formula_unit": 0.99, "magnetisation_T": 0.036, "site_moments_μB": {"Pd": 0.27, "As": 0.12}, "spin_polarisation_at_fermi_level_percent": -96, "whole_band_gap_of_the_insulating_spin_eV": 0.43, "list_of_orders": [{"order": "parallel spins", "energy_meV_per_magnetic_atom": 0}, {"order": "spins opposed in none of the Pd–Pd pairs at 6.12 Å and half at 10.65 Å", "energy_meV_per_magnetic_atom": 4.0}, {"order": "spins opposed in none of the Pd–Pd pairs at 6.12 Å and all at 10.65 Å", "energy_meV_per_magnetic_atom": 5.6}, {"order": "spins opposed in 2/3 of the Pd–Pd pairs at 6.12 Å and 1/3 at 10.65 Å", "energy_meV_per_magnetic_atom": 12.4}]}, "ground_state": {"method": "r²SCAN+rVV10", "program": "dft", "energy_above_hull_meV_per_atom": 0}, "notes_on_the_results": {"notes": ["By their coarse meshes of k-points, the list's energies can be several meV off.", "The polarisation is averaged over about 0.1 eV, and is negative since it favours the minority spin.", "The magnetic order is undecided, since the lowest states are too close to rank with confidence. One of them has opposed spins and no net moment, and the values are for another.", "This is the lowest state found from seven collinear starts. The list's distances and energies, per Pd, are from rougher runs with fewer k-points, on the structure relaxed from parallel spins. With the full k-points, and relaxed only where that promised a gain, the best other state lies 3.1 meV per Pd higher. Most of the moment lies outside the spheres of the atoms that count as magnetic, so these energies aren't couplings between those atoms' spins. The list leaves out further states, from +14.6 up.", "It is a half-metal, with its gap in the majority spin."]}}